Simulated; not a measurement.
{"formula": "CsSrHgF6", "space_group": "Imma", "property": "magnetic ground state among collinear orders", "method": {"name": "r²SCAN", "program": "dft", "known_error": "On insulators without a U in our tests, it told rightly whether a magnet has a net moment or is an antiferromagnet in 124 of 135, missed measured ordered moments by 0.4 μB on average, and gave an order to 9 of 22 that really have none. Its competing phases and elements may have used any of our builds. Put on one zero, their energies agreed within 0.13 meV per atom in nine of ten, but about one magnetic run in fifty ended in another state."}, "notes": ["The moments are spins alone, and a site's is that within a sphere whose radius is about 0.4 of its atom's shortest bond.", "A label such as F3 counts that element's sites, in the structure's order.", "The values with spin–orbit coupling rest on a further run, with no atom moved and the spins started along c. All the others leave it out."], "caution": "Some of these results are doubtful; see the notes after them.", "values": {"magnetic_order": "antiferromagnetic", "kind_of_order_is_decided_in_this_method": true, "net_moment_μB_per_formula_unit": 0.0, "site_moments_μB": {"Hg": [0.32, -0.32], "F3": [0.16, -0.16]}, "with_spin_orbit": {"sizes_of_spin_moments_μB": {"Hg": 0.32, "F": {"from": 0.0, "to": 0.16}}}, "without_it_on_the_same_k_points": {"sizes_of_spin_moments_μB": {"Hg": 0.32, "F": {"from": 0.0, "to": 0.16}}}, "list_of_orders": [{"order": "the ground state's order (spins opposed in all of the Hg–Hg pairs at 4.12 Å and all at 6.70 Å)", "energy_meV_per_magnetic_atom": -13.3}, {"order": "spins opposed in none of the Hg–Hg pairs at 4.12 Å and all at 6.70 Å", "energy_meV_per_magnetic_atom": -12.9}, {"order": "spins opposed in half of the Hg–Hg pairs at 4.12 Å and half at 6.70 Å", "energy_meV_per_magnetic_atom": -7.0}, {"order": "spins opposed in all of the Hg–Hg pairs at 4.12 Å and half at 6.70 Å", "energy_meV_per_magnetic_atom": -6.8}, {"order": "parallel spins", "energy_meV_per_magnetic_atom": 0}]}, "structure": {"cell": {"a": 7.882, "b": 8.242, "c": 10.825}, "sites": [["Cs", "4e", 0, 0.25, 0.6475], ["Sr", "4c", 0.25, 0.25, 0.25], ["Hg", "4a", 0, 0, 0], ["F", "4e", 0, 0.25, 0.1084], ["F", "4e", 0, 0.25, 0.3751], ["F", "16j", 0.1857, 0.0289, 0.8649]], "relaxed_in": "r²SCAN", "starting_structure": "a calculated one from the Alexandria database"}, "ground_state": {"method": "r²SCAN", "program": "dft", "energy_above_hull_meV_per_atom": 39}, "notes_on_the_results": {"notes": ["By their coarse meshes of k-points, the list's energies can be several meV off.", "Spins are opposed in all of the Hg–Hg pairs at 4.12 Å. The spins form alternating (011) layers, 3.3 Å apart.", "This is the lowest state found from eight collinear starts. The list's distances and energies, per Hg, are from rougher runs with fewer k-points, on the structure relaxed from parallel spins. With the full k-points, and relaxed only where that promised a gain, this state lies 13.3 meV per Hg below parallel spins. Relaxing this order promised next to no gain, so its structure is the one to which the parallel start relaxed. The list leaves out further states, from −6.7 up.", "At its size, the gap in r²SCAN is typically 20 to 40% too narrow, by our tests, and can be under half the real one."]}}